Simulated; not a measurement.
{"formula": "KLi2PSe4", "space_group": "I-42m", "property": "electric field gradients and quadrupole couplings", "method": {"name": "r²SCAN+rVV10", "program": "dft", "known_error": "In our tests on 74 crystals, 83 quadrupole couplings of various elements lay typically 10% from the measured ones, and within 25% four times in five, though small ones can be far off."}, "notes": ["The gradients are for atoms at rest. Vzz is the tensor's principal value of largest size. A coupling is the size of eQVzz/h, for the isotope's tabulated quadrupole moment Q (Stone, IAEA, INDC(NDS)-0833, 2021).", "The remaining notes are on the crystal's structure and ground state.", "The gap in r²SCAN+rVV10 is typically 20 to 30% too narrow, by our tests."], "structure": {"cell": {"a": 6.828, "c": 8.338}, "sites": [["K", "2a", 0, 0, 0], ["Li", "4d", 0, 0.5, 0.25], ["P", "2b", 0, 0, 0.5], ["Se", "8i", 0.1886, 0.1886, 0.3496]], "relaxed_in": "r²SCAN+rVV10", "starting_structure": "a calculated one from the Alexandria database"}, "values": {"sites": {"K": {"Vzz_1e21_V_per_m2": 0.089, "asymmetry": 0.0, "isotope": "39K", "quadrupole_coupling_size_MHz": 0.13, "highest_NQR_line_MHz": 0.065}, "Li": {"Vzz_1e21_V_per_m2": 0.129, "asymmetry": 0.0, "Vzz_axis": "along c", "isotope": "7Li", "quadrupole_coupling_size_MHz": 0.125, "highest_NQR_line_MHz": 0.063}, "P": {"Vzz_1e21_V_per_m2": 0.11, "asymmetry": 0.0}, "Se": {"Vzz_1e21_V_per_m2": 48.4, "asymmetry": 0.11}}}, "ground_state": {"method": "r²SCAN+rVV10", "program": "dft", "energy_above_hull_meV_per_atom": 0, "magnetic_order": "none"}, "run_times": {"this_property": ["r²SCAN+rVV10 single point with electric field gradients (8 atoms, 192 k-points): 24 s on 4 vCPUs (Intel Xeon)."]}}